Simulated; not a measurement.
{"formula": "Y2Pt3GaSn4", "space_group": "P-4m2", "property": "orbital make-up of the electronic states", "method": {"name": "r²SCAN, with Löwdin's projections of the states", "program": "our DFT code", "known_error": "In our tests on 61 crystals, our DFT code and VASP agreed within 0.05 eV on a centre and 1 point on a share nine times in ten, but another choice of orbitals often changes a share by 10 to 60% of itself, and typically moves a centre by 0.1 eV, or by 0.3 for an early metal's d and 0.7 for a metal's p."}, "notes": ["Our DFT code projects the states on free atoms' orbitals, made orthogonal by Löwdin's method, and our own script averages over energy, so counts and shares are approximate.", "A shell's centre is the mean energy of the middle 80% of its filled states, over all its element's atoms, and its marks are the means around their 10% and 90% points. Its count includes its share of the bonds, so a formally empty shell has one too.", "Energies are from the Fermi level, and states are counted down to −12 eV, or −17 for Y 4d, Ga 4s, Ga 4p, Sn 5s and Sn 5p. A shell may have gaps between its marks, so its centre is a mean and needn't be a level. Weight in a distant band can pull a mark far out, and the centre too.", "Densities of states are of both spins, and are converged to about 5%, except beside narrow peaks and in dips. Those at the Fermi level are averaged over about 0.1 eV, so beside a steep edge they take in its tail.", "The rest of the states lies in shells that aren't named, such as most elements' outer s, or in no orbital, as between the atoms. Most metals' empty p shells aren't projected on, so their neighbours' counts and shares take in part of that weight.", "The d shell of Y is wide enough to take in part of the neighbours' states, so its weight in the filled states and at the Fermi level can be too high.", "These states are calculated without spin–orbit coupling, which would split Pt 5d and Sn 5p.", "The remaining notes are on the crystal's structure and ground state.", "r²SCAN puts grey tin, the reference for Sn, about 0.1 eV per atom too far below white tin, the metal (against the real difference in Mehl et al., arXiv:2010.07168). So a metal's formation energy can be about 0.1 eV too high for each Sn atom, as our fit to measured intermetallics also finds, with a wide scatter. That changes its energy above the hull only where elemental Sn is a competing phase."], "structure": {"cell": {"a": 4.31, "c": 11.662}, "sites": [["Y", "2g", 0, 0.5, 0.2437], ["Pt", "1a", 0, 0, 0], ["Pt", "2g", 0, 0.5, 0.6405], ["Ga", "1b", 0.5, 0.5, 0], ["Sn", "1c", 0.5, 0.5, 0.5], ["Sn", "1d", 0, 0, 0.5], ["Sn", "2g", 0, 0.5, 0.8602]], "relaxed_in": "r²SCAN", "starting_structure": "a guess, made by putting other elements into a known structure and scaling its cell"}, "values": {"filled_shells": {"Y 4d": {"electrons_per_atom": 2.0, "centre_eV": -2.48, "lower_mark_eV": -7.0, "upper_mark_eV": -0.4}, "Pt 5d": {"electrons_per_atom": 9.1, "centre_eV": -3.75, "lower_mark_eV": -5.3, "upper_mark_eV": -2.0}, "Ga 4s": {"electrons_per_atom": 1.1, "centre_eV": -7.28, "lower_mark_eV": -10.6, "upper_mark_eV": -2.1}, "Ga 4p": {"electrons_per_atom": 2.2, "centre_eV": -4.35, "lower_mark_eV": -9.1, "upper_mark_eV": -1.1}, "Sn 5s": {"electrons_per_atom": 1.3, "centre_eV": -8.36, "lower_mark_eV": -10.9, "upper_mark_eV": -2.9}, "Sn 5p": {"electrons_per_atom": 2.8, "centre_eV": -3.85, "lower_mark_eV": -7.6, "upper_mark_eV": -0.8}}, "states_at_the_fermi_level_per_eV_per_atom": 0.24, "mean_states_per_eV_per_atom_in_ranges_from_the_fermi_level": {"−1.5 to 0 eV": 0.45, "−0.3 to 0 eV": 0.3, "0 to 0.3 eV": 0.22, "0 to 1.5 eV": 0.37}, "shares_at_the_fermi_level_percent": {"Sn 5p": 30, "Y 4d": 30, "Pt 5d": 17, "Ga 4p": 5, "Sn 5s": 5, "Ga 4s": 2, "the rest": 11}, "states_at_the_fermi_level_per_eV_per_atom_of_its_element": {"Y 4d": 0.35, "Pt 5d": 0.13, "Ga 4s": 0.037, "Ga 4p": 0.13, "Sn 5s": 0.031, "Sn 5p": 0.18}}, "ground_state": {"method": "r²SCAN", "program": "our DFT code", "energy_above_hull_meV_per_atom": 145, "magnetic_order": "none"}, "notes_on_the_results": {"notes": ["Within 1.5 eV of the Fermi level the density of states, per eV and atom and averaged over about 0.1 eV, is highest (0.71) at +1.30 eV. Within 1.5 eV of the Fermi level it is lowest (0.21) at +0.15 eV."]}, "run_times": {"this_property": ["Our DFT code, r²SCAN single point with density of states (10 atoms, 192 k-points, 1,350-point k-mesh for the density of states): 33 s on 16 vCPUs (AMD EPYC)."]}}